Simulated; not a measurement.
{"formula": "SrIrF6", "space_group": "Fm-3m", "property": "a calculation that gave no result", "of": {"calculation": "magnetocrystalline anisotropy", "settings": {"functional": "r2SCAN", "self-consistent": true}}, "method": {"name": "magnetocrystalline anisotropy, for the crystal as relaxed in r²SCAN", "program": "dft"}, "notes": ["The remaining notes are on the crystal's structure and ground state.", "With spin–orbit coupling a gap in r²SCAN is usually too narrow, so it needn't be nearer the real one than the gap without.", "The magnetic orders were compared without spin–orbit coupling, which is strong on Ir, and can change which is lowest.", "r²SCAN can choose the wrong magnetic order, or give one to a crystal that really has none."], "caution": "The crystal's structure or ground state is in some doubt; see the notes after the results.", "structure": {"cell": {"a": 8.681}, "sites": [["Sr", "4a", 0, 0, 0], ["Ir", "4b", 0.5, 0.5, 0.5], ["F", "24e", 0.2766, 0, 0]], "relaxed_in": "r²SCAN", "starting_structure": "a calculated one from the Alexandria database"}, "ground_state": {"method": "r²SCAN", "program": "dft", "energy_above_hull_meV_per_atom": 47, "magnetic_order": "ferromagnetic", "kind_of_order_is_decided_in_this_method": false}, "notes_on_the_results": {"notes": ["No orbital moments are given, since with spin–orbit coupling the moments end in another state. The finest k-mesh has 75 points, with a smearing of 0.05 eV. By its cubic symmetry the crystal has no anisotropy of second order.", "The remaining notes are on the crystal's structure and ground state.", "The crystal lies 47 meV per atom above another structure of this formula, one built by analogy with a form of BaIrF₆, in space group P-1.", "The magnetic order is undecided, since the lowest states are too close to rank with confidence.", "The gap depends on the order: in r²SCAN and on the same k-points, another state, with opposed spins and no net moment, has a gap that is 0.07 eV wider.", "A distortion to a lower symmetry shifts atoms by up to 0.04 Å, which is averaged out in the structure that is given.", "Without a U, the gap in r²SCAN of a compound with moments on an open d shell can be several times too narrow.", "Spin–orbit coupling takes the ground state's largest spin moment from 0.52 to 0.03 μB."]}, "run_times": {"this_calculation": ["r²SCAN single point with force-theorem magnetic anisotropy, stopped by an error (16 atoms, 75 k-points, spin-polarised): 24 s on 16 vCPUs (AMD EPYC).", "r²SCAN single point (16 atoms, 75 k-points, spin-polarised): 26 s on 4 vCPUs (AMD EPYC).", "pymatgen, Ewald sums of magnetic dipoles: 1 s on 4 vCPUs (AMD EPYC).", "r²SCAN+SOC single point (16 atoms, 75 k-points): 88 s on 16 vCPUs (AMD EPYC).", "Together these used 32 vCPU-minutes."]}}